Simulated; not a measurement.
{"formula": "LiO2", "space_group": "P2_1/c", "property": "a calculation that gave no result", "of": {"calculation": "magnetocrystalline anisotropy", "settings": {"functional": "r2SCAN", "self-consistent": false}}, "method": {"name": "magnetocrystalline anisotropy, for the crystal as relaxed in r²SCAN", "program": "dft"}, "notes": ["The remaining notes are on the crystal's structure and ground state.", "r²SCAN can give a metal moments that are too large, or that the real one lacks, and can choose the wrong order."], "caution": "The crystal's structure or ground state is in some doubt; see the notes after the results.", "structure": {"cell": {"a": 4.551, "b": 4.819, "c": 6.295, "beta": 114.96}, "sites": [["Li", "4e", 0.2154, 0.1868, 0.2039], ["O", "4e", 0.0945, 0.723, 0.6546], ["O", "4e", 0.3243, 0.5875, 0.2008]], "relaxed_in": "r²SCAN", "starting_structure": "a guess, made by putting other elements into another crystal's structure, and relaxing or resizing it with learned potentials"}, "ground_state": {"method": "r²SCAN", "program": "dft", "energy_above_hull_meV_per_atom": 78, "magnetic_order": "ferromagnetic", "kind_of_order_is_decided_in_this_method": false}, "notes_on_the_results": {"notes": ["The anisotropy is not settled, since the spins' response to spin–orbit coupling could not be solved.", "The remaining notes are on the crystal's structure and ground state.", "The crystal's relaxation moved far from the starting structure.", "Another structure of this formula, one from the Materials Project in space group Pnnm, lies 38 meV per atom below the crystal.", "The magnetic order is undecided, since the lowest states are too close to rank with confidence.", "The gap depends on the order: in r²SCAN and on the same k-points, another state, with opposed spins and no net moment, has a gap of 0.31 eV.", "The crystal's O₂ or O₃ groups have unpaired electrons, which r²SCAN spreads into a band. The superoxides of K, Rb and Cs are really insulators (Kováčik et al., 2012, arXiv:1206.1423), and this crystal may well be one too."]}, "run_times": {"this_calculation": ["r²SCAN single point with force-theorem magnetic anisotropy, stopped by an error (12 atoms, 350 k-points, spin-polarised): 39 s on 16 vCPUs (Intel Xeon)."]}}